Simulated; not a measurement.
{"formula": "Dy3Cu3Sb4", "space_group": "I-43d", "property": "refractive index and optical absorption", "method": {"name": "r²SCAN by independent particles, moved to HSE06's gap, without excitons, local fields, phonons or spin–orbit coupling", "program": "our DFT code"}, "notes": ["If p, d or f levels of Sb form a band edge, spin–orbit coupling mixes them, which can brighten a weak or forbidden transition, though not one that parity forbids. The 4f electrons of Dy are held in the core, so every transition from or to them is missing, and the real crystal can absorb light below these onsets.", "The onsets share the error of HSE06's gap. In our tests on 80 compounds of Cu or Ag, HSE06 missed the measured gap by 0.35 eV on average, and was usually too narrow.", "The remaining notes are on the crystal's structure and ground state.", "Dy is calculated as trivalent, with its 4f electrons held in the core, so their moment and levels are left out. Its PAW file is pslibrary's, regenerated with an added f projector that was set by agreement with VASP.", "With spin–orbit coupling a gap in r²SCAN is usually too narrow, so it needn't be nearer the real one than the gap without.", "The ground state's values with spin–orbit coupling are our DFT code's without it, plus the changes that VASP finds in r²SCAN, since our DFT code can't add it with our PAW files that hold 4f electrons in the core."], "caution": "Some of these results are doubtful; see the notes after them.", "structure": {"cell": {"a": 9.536}, "sites": [["Dy", "12a", 0.375, 0, 0.25], ["Cu", "12b", 0.875, 0, 0.25], ["Sb", "16c", 0.0787, 0.0787, 0.0787]], "relaxed_in": "r²SCAN", "starting_structure": "a calculated one from the Materials Project"}, "values": {"refractive_index_at_long_wavelengths": 4.6, "electronic_permittivity": 21.2, "refractive_index_at_589_nm": 5.08, "abbe_number": null, "onset_of_direct_absorption_at_1_per_μm_eV": 0.82, "onset_above_band_gap_eV": 0.22, "onset_of_direct_absorption_at_10_per_μm_eV": 1.42, "direct_absorption_at_589_nm_per_μm": 57, "efficiency_of_an_ideal_solar_cell_0.5_μm_thick_by_direct_absorption_percent": 16.9}, "ground_state": {"method": "r²SCAN", "program": "our DFT code", "energy_above_hull_meV_per_atom": 0, "magnetic_order_without_4f_moments": "none"}, "notes_on_the_results": {"notes": ["Every transition is moved up by 0.20 eV, which makes the least direct gap 0.67 eV, as in HSE06. The band gap in HSE06 is 0.60 eV, and without phonons nothing is absorbed between the two.", "The transition across r²SCAN's least direct gap, at Γ, is weak: its Kane energy 2|p|²/m is 0.29 eV, as a mean over polarisations. Several states lie at each end, and the Kane energy is summed over those at one end. The first transition at that point whose mean Kane energy is 1 eV or more lies 0.80 eV higher.", "Up to 8 eV, the mean ε₂, smoothed by 0.1 eV, has peaks of 28 at 2.3 eV and 23 at 3.4 eV.", "Light of 589 nm lies above the direct gap, so the index there is the real part of a complex one, which we haven't tested and which can change fast with the wavelength. The index doesn't rise from 656 nm to 486, where it is 5.83 and 4.37, so it has no Abbe number.", "Sunlight (AM1.5G) offers 62.1 mA/cm² above the band gap of 0.60 eV, of which a film 500 nm thick on a mirror, with no reflection at its front, absorbs 55.4 by direct transitions. With only the radiative loss of a perfect absorber with that gap, a film's efficiency would be 16.9%.", "Spin–orbit coupling, which is left out, narrows the least direct gap by an estimated 0.08 eV, and may move the onsets by as much.", "The remaining notes are on the crystal's structure and ground state.", "The ground state's band edges weren't searched for again with spin–orbit coupling, so its gap with that may be too wide.", "Without spin–orbit coupling, a narrow gap in r²SCAN of a compound of Sb, Te, Hg or Tl can be too wide as well as too narrow."], "on_the_method": {"known_error": "We have no test with 4f electrons held in the core, and in our tests on 54 other crystals with direct gaps over 1.2 eV, it missed the refractive index measured below the gap by 3% on average."}}, "run_times": {"this_property": ["Our DFT code, HSE06 single point with band energies (20 atoms, 32 k-points, bands at 1 k-point): 2.7 min on 16 vCPUs (AMD EPYC).", "Our DFT code, r²SCAN single point with independent-particle optics, 2 runs (20 atoms, 5×5×5 k-mesh): 63 s (1 k-point for the optics, 55 empty bands) and 13 min (112 empty bands, k·p interpolation between the k-points) on 4 vCPUs (AMD EPYC).", "Together these used 99 vCPU-minutes."]}}